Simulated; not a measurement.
{"formula": "Na4Sc3NpSe8", "space_group": "R-3m", "property": "band gap", "method": {"name": "HSE06, without phonons or spin–orbit coupling", "program": "dft", "known_error": "We have no test on such magnets, and in our tests on four magnetic dioxides of actinides HSE06 missed the measured gap by 0.3 eV on average."}, "notes": ["Spin–orbit coupling, which is left out, splits a partly filled f shell, and may change this gap markedly.", "The remaining notes are on the crystal's structure and ground state.", "A partly filled 5f shell has several states in r²SCAN, and a calculation can end in one that is up to 0.1 eV per atom above the lowest, with another gap and another ranking of the magnetic orders.", "The ground state's moments on neptunium are the spins alone, without the orbital moments that spin–orbit coupling brings. The real moments on neptunium, and their order, may be quite different, or they may vanish.", "r²SCAN puts the filled 5f levels of neptunium too high and the empty ones too low, so the real gap may be much wider than r²SCAN's.", "r²SCAN can choose the wrong magnetic order, or give one to a crystal that really has none."], "caution": "The crystal's structure or ground state is in some doubt; see the notes after the results.", "structure": {"cell": {"a": 8.03, "c": 20.691}, "sites": [["Na", "3a", 0, 0, 0], ["Na", "9e", 0.5, 0, 0], ["Sc", "9d", 0.5, 0, 0.5], ["Np", "3b", 0, 0, 0.5], ["Se", "6c", 0, 0, 0.2393], ["Se", "18h", 0.1586, 0.8414, 0.0916]], "relaxed_in": "r²SCAN", "starting_structure": "a calculated one from the Alexandria database"}, "values": {"band_gap_eV": 1.66, "gap_type": null, "least_direct_gap_eV": null, "band_gap_with_spin_orbit_eV": null}, "ground_state": {"method": "r²SCAN", "program": "dft", "energy_above_hull_meV_per_atom": 18, "band_gap_eV": 0.71, "band_gap_with_spin_orbit_eV": 0.48, "magnetic_order": "antiferromagnetic", "kind_of_order_is_decided_in_this_method": false}, "notes_on_the_results": {"notes": ["Whether the gap is direct is left open, since the calculated cell, of 32 atoms, is nearly 8 copies of a smaller one, whose bands it folds together.", "HSE06 with spin–orbit coupling isn't set up here for magnets. The change that the coupling makes in r²SCAN would leave a gap of 1.43 eV, but what it does to this partly filled shell there needn't hold in HSE06.", "The remaining notes are on the crystal's structure and ground state.", "The ground state's band edges weren't searched for again with spin–orbit coupling, so its gap with that may be too wide.", "A run with spin–orbit coupling can settle in several states, so it was started both afresh and from the saved density of a run without the coupling. The start from the density gives the values with the coupling, since it ended 54 meV per Np atom below the fresh start, which had a gap of 0.52 eV. These starts can't rule out a still lower state. Each run that read the density was on the DFT code, and its time includes a repeat of the run that saved it.", "The magnetic order is undecided, since the states that were compared may fill their orbitals differently."]}, "run_times": {"this_property": ["HSE06 single point with band energies, 2 runs (32 atoms, 15 k-points, bands at 6 k-points, spin-polarised): 15 to 53 min each on 32 vCPUs (AMD EPYC).", "PBEsol+U single point, 2 runs (32 atoms, 4 k-points, spin-polarised): 12 to 52 s each on 4 vCPUs (AMD EPYC).", "PBEsol+U single point (32 atoms, 4 k-points, spin-polarised): 63 s on 16 vCPUs (AMD EPYC).", "PBEsol+U search for the lowest filling of the orbitals (32 atoms, 4 k-points, spin-polarised, light settings): 1.7 min on 4 vCPUs (AMD EPYC).", "Together these used 37 vCPU-hours."]}}